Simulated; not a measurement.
{"formula": "Ce2TaIr4Si3", "space_group": "P-4m2", "property": "Bader charges", "method": {"name": "r²SCAN, with Bader's analysis of the density", "program": "our DFT code", "known_error": "In our tests on over 100 crystals, our DFT code's and VASP's mean charges of an element differed by 0.01 e in the median, and by about 0.3 e at most, in perchlorates, where our DFT code's match a calculation with all the electrons."}, "notes": ["Sites are numbered by element in the order of the structure's list, and are given only where an element's atoms differ by 0.05 e or more.", "A Bader charge is not an oxidation state: in a salt it's usually smaller, and in an alloy it also counts how the atoms share the space.", "Our own script averages the atoms' charges, and gives any maximum of the density on a bond between two like atoms of a non-metal or metalloid to those atoms.", "Electrons between the atoms, as in an electride, count as an atom's unless the density has a maximum there.", "The values leave out spin–orbit coupling.", "The remaining notes are on the crystal's structure and ground state.", "r²SCAN leaves the 4f electron of trivalent Ce at the Fermi level, which can make an insulator a metal. A partly filled 4f shell has several states in r²SCAN, and a calculation can end in one that is up to 0.1 eV per atom above the lowest.", "r²SCAN can give a metal moments that are too large, or that the real one lacks, and can choose the wrong order."], "caution": "The crystal's structure or ground state is in some doubt; see the notes after the results.", "values": {"mean_charges_e": {"Ce": 1.59, "Ta": 1.31, "Ir": -1.67, "Si": 0.72}, "charges_of_unlike_sites_e": {"Ir1": -1.4, "Ir2": -1.42, "Ir3": -1.92, "Si1": 0.34, "Si2": 0.91}, "mean_basin_volumes_Å3": {"Ce": 18.7, "Ta": 14.1, "Ir": 22.5, "Si": 11.9}}, "structure": {"cell": {"a": 4.151, "c": 10.288}, "sites": [["Ce", "2g", 0, 0.5, 0.2573], ["Ta", "1a", 0, 0, 0], ["Ir", "1c", 0.5, 0.5, 0.5], ["Ir", "1d", 0, 0, 0.5], ["Ir", "2g", 0, 0.5, 0.8589], ["Si", "1b", 0.5, 0.5, 0], ["Si", "2g", 0, 0.5, 0.6246]], "relaxed_in": "r²SCAN", "starting_structure": "a calculated one from the Alexandria database"}, "ground_state": {"method": "r²SCAN", "program": "our DFT code", "energy_above_hull_meV_per_atom": 0, "magnetic_order": "antiferromagnetic", "kind_of_order_is_decided_in_this_method": false}, "notes_on_the_results": {"notes": ["The remaining notes are on the crystal's structure and ground state.", "The magnetic order is undecided, since the lowest states are too close to rank with confidence."]}, "run_times": {"this_property": ["Our DFT code, r²SCAN single point with Bader charges (20 atoms, 288 k-points, spin-polarised): 1.8 min on 16 vCPUs (AMD EPYC)."]}}